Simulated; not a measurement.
{"material": "amorphous Ca₀.₆Be₀.₄O₁ on GaN", "family": "amorphous insulators on GaN and silicon carbide", "design": {"channel": "GaN", "host": "Ca", "guest": "Be", "share": 0.4, "nitrogen": 0}, "what": "one periodic stack of amorphous Ca₀.₆Be₀.₄O₁ and GaN(0001), with two interfaces", "formula": "Be26Ca39Ga120H18N120O74", "method": "Quenched from the melt with the learned potential PET-MAD, and partly relaxed in r²SCAN with the channel's inner planes held. The barriers use this stack's line-up, HSE06 edges for the channel, and dielectric-dependent PBE0 edges for the vibrating glass. The channel is two mirrored halves, whose backs are capped with hydrogen and face each other across a gap.", "check_against_measurements": {"summary": "Barriers for holes were compared with 18 photoemission values from three groups, mostly of simple oxides on GaN. A change of insulator within one group's values was 0.63 eV off, against 1.03 eV for predicting no change, but among the metal oxides alone it was hardly better than predicting no change. Barriers for electrons failed the same check (1.6 eV off, no better than no change), and oxynitrides, the interface's own dipole and the other properties are unchecked.", "properties": {"barrier for holes": {"bar": "missed, with an error in a change of 0.63 eV, where 0.5 was allowed and predicting no change gives 1.03", "least_change_taken_as_resolved": "0.65 eV"}}, "failed": {"barrier for electrons": "an error in a change of 1.63 eV, against a bar of 0.50 and 1.60 for predicting no change"}}, "known_limit": "Against 12 measured cases on GaN and SiC, ten of this method's conduction edges were within about 0.8 eV, as often high as low. MgO's was about 3 eV too low, and that of an oxide of Al and Ti 1.5 eV too high. So a change in the barrier for electrons between insulators was no better than predicting none.", "caveats": ["By our own rule, a cell is partly crystallised if its cations' strongest Bragg peak is over half a perfect crystal's. Glassy ones have 0.15 to 0.4 of it, and some lie between.", "The hybrid's gaps of these glasses can miss those of real films by about 2 eV either way. Silica's is 9.9 eV against a measured 8.9 (Afanas'ev and Stesmans, 2000), and MgO's barriers on GaN are 2.3 eV for holes and 0.1 for electrons, against a measured 1.2 and 2.8 (Supardan and colleagues, 2019)."], "quench_ps": 13.8, "partly_crystallised": false, "strongest_bragg_peak_of_the_cations": 0.271, "barriers_ev": {"electrons": 2.027, "holes": 0.575}, "r2scan_gap_at_one_k_point_ev": 1.627, "largest_force_left_ev_angstrom": 0.045, "structure_from_learned_potential": {"lattice_angstrom": [[9.567, 5.524, 0.0], [-9.567, 5.524, 0.0], [0.0, 0.0, 51.257]], "sites_fractional": [["Ga", 0.0059, 0.5005, 0.5469], ["Ga", 0.1671, 0.8293, 0.547], ["Ga", 0.001, 0.9944, 0.5484], ["Ga", 0.1707, 0.3353, 0.5468], ["Ga", 0.3376, 0.6644, 0.548], ["Ga", 0.3363, 0.1691, 0.5478], ["Ga", 0.5043, 0.5007, 0.5458], ["Ga", 0.667, 0.8282, 0.5485], ["Ga", 0.5047, 0.0032, 0.5463], ["Ga", 0.6694, 0.3311, 0.547], ["Ga", 0.8347, 0.6618, 0.5493], ["Ga", 0.8377, 0.1669, 0.5474], ["N", 0.1731, 0.6666, 0.5345], ["N", 0.3338, 0.0006, 0.5357], ["N", 0.1662, 0.1644, 0.5353], ["N", 0.3365, 0.4998, 0.5341], ["N", 0.5027, 0.8339, 0.5354], ["N", 0.5035, 0.3329, 0.5345], ["N", 0.6708, 0.6657, 0.5349], ["N", 0.8339, 0.996, 0.5359], ["N", 0.6716, 0.167, 0.5342], ["N", 0.8365, 0.4977, 0.5352], ["N", 1.0, 0.8285, 0.5353], ["N", 0.0043, 0.3334, 0.5348], ["Ga", 0.1678, 0.6667, 0.4967], ["Ga", 0.3331, 0.0002, 0.497], ["Ga", 0.1663, 0.1661, 0.4971], ["Ga", 0.3335, 0.5002, 0.4964], ["Ga", 0.5005, 0.833, 0.4971], ["Ga", 0.5004, 0.3331, 0.4965], ["Ga", 0.6678, 0.667, 0.4969], ["Ga", 0.8333, 0.9991, 0.4974], ["Ga", 0.6676, 0.167, 0.4964], ["Ga", 0.8337, 0.5001, 0.4971], ["Ga", 0.9995, 0.8324, 0.4971], ["Ga", 0.0006, 0.3334, 0.4967], ["N", 0.0, 0.5, 0.4842], ["N", 0.1667, 0.8333, 0.4842], ["N", 0.0, 0.0, 0.4842], ["N", 0.1667, 0.3333, 0.4842], ["N", 0.3333, 0.6667, 0.4842], ["N", 0.3333, 0.1667, 0.4842], ["N", 0.5, 0.5, 0.4842], ["N", 0.6667, 0.8333, 0.4842], ["N", 0.5, 0.0, 0.4842], ["N", 0.6667, 0.3333, 0.4842], ["N", 0.8333, 0.6667, 0.4842], ["N", 0.8333, 0.1667, 0.4842], ["Ga", 0.0, 0.5, 0.4461], ["Ga", 0.1667, 0.8333, 0.4461], ["Ga", 0.0, 0.0, 0.4461], ["Ga", 0.1667, 0.3333, 0.4461], ["Ga", 0.3333, 0.6667, 0.4461], ["Ga", 0.3333, 0.1667, 0.4461], ["Ga", 0.5, 0.5, 0.4461], ["Ga", 0.6667, 0.8333, 0.4461], ["Ga", 0.5, 0.0, 0.4461], ["Ga", 0.6667, 0.3333, 0.4461], ["Ga", 0.8333, 0.6667, 0.4461], ["Ga", 0.8333, 0.1667, 0.4461], ["N", 0.1667, 0.6667, 0.4336], ["N", 0.3333, 1.0, 0.4336], ["N", 0.1667, 0.1667, 0.4336], ["N", 0.3333, 0.5, 0.4336], ["N", 0.5, 0.8333, 0.4336], ["N", 0.5, 0.3333, 0.4336], ["N", 0.6667, 0.6667, 0.4336], ["N", 0.8333, 1.0, 0.4336], ["N", 0.6667, 0.1667, 0.4336], ["N", 0.8333, 0.5, 0.4336], ["N", 0.0, 0.8333, 0.4336], ["N", 1.0, 0.3333, 0.4336], ["Ga", 0.1667, 0.6667, 0.3954], ["Ga", 0.3333, 1.0, 0.3954], ["Ga", 0.1667, 0.1667, 0.3954], ["Ga", 0.3333, 0.5, 0.3954], ["Ga", 0.5, 0.8333, 0.3954], ["Ga", 0.5, 0.3333, 0.3954], ["Ga", 0.6667, 0.6667, 0.3954], ["Ga", 0.8333, 1.0, 0.3954], ["Ga", 0.6667, 0.1667, 0.3954], ["Ga", 0.8333, 0.5, 0.3954], ["Ga", 0.0, 0.8333, 0.3954], ["Ga", 1.0, 0.3333, 0.3954], ["N", 0.0, 0.5, 0.3829], ["N", 0.1667, 0.8333, 0.3829], ["N", 0.0, 0.0, 0.3829], ["N", 0.1667, 0.3333, 0.3829], ["N", 0.3333, 0.6667, 0.3829], ["N", 0.3333, 0.1667, 0.3829], ["N", 0.5, 0.5, 0.3829], ["N", 0.6667, 0.8333, 0.3829], ["N", 0.5, 0.0, 0.3829], ["N", 0.6667, 0.3333, 0.3829], ["N", 0.8333, 0.6667, 0.3829], ["N", 0.8333, 0.1667, 0.3829], ["Ga", 0.0, 0.5, 0.3447], ["Ga", 0.1667, 0.8333, 0.3447], ["Ga", 0.0, 0.0, 0.3447], ["Ga", 0.1667, 0.3333, 0.3447], ["Ga", 0.3333, 0.6667, 0.3447], ["Ga", 0.3333, 0.1667, 0.3447], ["Ga", 0.5, 0.5, 0.3447], ["Ga", 0.6667, 0.8333, 0.3447], ["Ga", 0.5, 0.0, 0.3447], ["Ga", 0.6667, 0.3333, 0.3447], ["Ga", 0.8333, 0.6667, 0.3447], ["Ga", 0.8333, 0.1667, 0.3447], ["N", 0.1667, 0.6667, 0.3322], ["N", 0.3333, 1.0, 0.3322], ["N", 0.1667, 0.1667, 0.3322], ["N", 0.3333, 0.5, 0.3322], ["N", 0.5, 0.8333, 0.3322], ["N", 0.5, 0.3333, 0.3322], ["N", 0.6667, 0.6667, 0.3322], ["N", 0.8333, 1.0, 0.3322], ["N", 0.6667, 0.1667, 0.3322], ["N", 0.8333, 0.5, 0.3322], ["N", 0.0, 0.8333, 0.3322], ["N", 1.0, 0.3333, 0.3322], ["H", 0.3333, 1.0, 0.3123], ["H", 0.1667, 0.1667, 0.3123], ["H", 0.3333, 0.5, 0.3123], ["H", 0.5, 0.8333, 0.3123], ["H", 0.6667, 0.6667, 0.3123], ["H", 0.6667, 0.1667, 0.3123], ["H", 0.8333, 0.5, 0.3123], ["H", 0.0, 0.8333, 0.3123], ["H", 1.0, 0.3333, 0.3123], ["Ga", 0.9985, 0.5013, 0.0066], ["Ga", 0.1635, 0.8411, 0.998], ["Ga", 0.9943, 0.0024, 0.0034], ["Ga", 0.1697, 0.3335, 0.9992], ["Ga", 0.3338, 0.6686, 0.9981], ["Ga", 0.3348, 0.169, 0.0075], ["Ga", 0.5013, 0.5047, 0.9961], ["Ga", 0.6656, 0.8387, 0.0], ["Ga", 0.4984, 0.0022, 0.0003], ["Ga", 0.6691, 0.329, 0.9983], ["Ga", 0.8296, 0.6691, 0.996], ["Ga", 0.8286, 0.164, 0.9993], ["N", 0.1654, 0.6718, 0.0115], ["N", 0.3299, 0.9992, 0.0134], ["N", 0.1673, 0.1681, 0.0141], ["N", 0.334, 0.5013, 0.0115], ["N", 0.4958, 0.8339, 0.0124], ["N", 0.5041, 0.3375, 0.0112], ["N", 0.6657, 0.6685, 0.0113], ["N", 0.8292, 0.0028, 0.0146], ["N", 0.6665, 0.1669, 0.0135], ["N", 0.8306, 0.5025, 0.0116], ["N", 0.9948, 0.8325, 0.012], ["N", 0.0002, 0.333, 0.0116], ["Ga", 0.1692, 0.6694, 0.0507], ["Ga", 0.3331, 0.998, 0.0515], ["Ga", 0.1655, 0.1669, 0.0521], ["Ga", 0.3346, 0.5008, 0.0496], ["Ga", 0.5, 0.8333, 0.0503], ["Ga", 0.5032, 0.3369, 0.0506], ["Ga", 0.6669, 0.6672, 0.0495], ["Ga", 0.8315, 0.9999, 0.0515], ["Ga", 0.6669, 0.1666, 0.0507], ["Ga", 0.8309, 0.5009, 0.0506], ["Ga", 0.9988, 0.8318, 0.0501], ["Ga", 0.9996, 0.3309, 0.0509], ["N", 0.0, 0.5, 0.0632], ["N", 0.1667, 0.8333, 0.0632], ["N", 0.0, 0.0, 0.0632], ["N", 0.1667, 0.3333, 0.0632], ["N", 0.3333, 0.6667, 0.0632], ["N", 0.3333, 0.1667, 0.0632], ["N", 0.5, 0.5, 0.0632], ["N", 0.6667, 0.8333, 0.0632], ["N", 0.5, 0.0, 0.0632], ["N", 0.6667, 0.3333, 0.0632], ["N", 0.8333, 0.6667, 0.0632], ["N", 0.8333, 0.1667, 0.0632], ["Ga", 0.0, 0.5, 0.1013], ["Ga", 0.1667, 0.8333, 0.1013], ["Ga", 0.0, 0.0, 0.1013], ["Ga", 0.1667, 0.3333, 0.1013], ["Ga", 0.3333, 0.6667, 0.1013], ["Ga", 0.3333, 0.1667, 0.1013], ["Ga", 0.5, 0.5, 0.1013], ["Ga", 0.6667, 0.8333, 0.1013], ["Ga", 0.5, 0.0, 0.1013], ["Ga", 0.6667, 0.3333, 0.1013], ["Ga", 0.8333, 0.6667, 0.1013], ["Ga", 0.8333, 0.1667, 0.1013], ["N", 0.1667, 0.6667, 0.1138], ["N", 0.3333, 1.0, 0.1138], ["N", 0.1667, 0.1667, 0.1138], ["N", 0.3333, 0.5, 0.1138], ["N", 0.5, 0.8333, 0.1138], ["N", 0.5, 0.3333, 0.1138], ["N", 0.6667, 0.6667, 0.1138], ["N", 0.8333, 1.0, 0.1138], ["N", 0.6667, 0.1667, 0.1138], ["N", 0.8333, 0.5, 0.1138], ["N", 0.0, 0.8333, 0.1138], ["N", 1.0, 0.3333, 0.1138], ["Ga", 0.1667, 0.6667, 0.152], ["Ga", 0.3333, 1.0, 0.152], ["Ga", 0.1667, 0.1667, 0.152], ["Ga", 0.3333, 0.5, 0.152], ["Ga", 0.5, 0.8333, 0.152], ["Ga", 0.5, 0.3333, 0.152], ["Ga", 0.6667, 0.6667, 0.152], ["Ga", 0.8333, 1.0, 0.152], ["Ga", 0.6667, 0.1667, 0.152], ["Ga", 0.8333, 0.5, 0.152], ["Ga", 0.0, 0.8333, 0.152], ["Ga", 1.0, 0.3333, 0.152], ["N", 0.0, 0.5, 0.1645], ["N", 0.1667, 0.8333, 0.1645], ["N", 0.0, 0.0, 0.1645], ["N", 0.1667, 0.3333, 0.1645], ["N", 0.3333, 0.6667, 0.1645], ["N", 0.3333, 0.1667, 0.1645], ["N", 0.5, 0.5, 0.1645], ["N", 0.6667, 0.8333, 0.1645], ["N", 0.5, 0.0, 0.1645], ["N", 0.6667, 0.3333, 0.1645], ["N", 0.8333, 0.6667, 0.1645], ["N", 0.8333, 0.1667, 0.1645], ["Ga", 0.0, 0.5, 0.2027], ["Ga", 0.1667, 0.8333, 0.2027], ["Ga", 0.0, 0.0, 0.2027], ["Ga", 0.1667, 0.3333, 0.2027], ["Ga", 0.3333, 0.6667, 0.2027], ["Ga", 0.3333, 0.1667, 0.2027], ["Ga", 0.5, 0.5, 0.2027], ["Ga", 0.6667, 0.8333, 0.2027], ["Ga", 0.5, 0.0, 0.2027], ["Ga", 0.6667, 0.3333, 0.2027], ["Ga", 0.8333, 0.6667, 0.2027], ["Ga", 0.8333, 0.1667, 0.2027], ["N", 0.1667, 0.6667, 0.2152], ["N", 0.3333, 1.0, 0.2152], ["N", 0.1667, 0.1667, 0.2152], ["N", 0.3333, 0.5, 0.2152], ["N", 0.5, 0.8333, 0.2152], ["N", 0.5, 0.3333, 0.2152], ["N", 0.6667, 0.6667, 0.2152], ["N", 0.8333, 1.0, 0.2152], ["N", 0.6667, 0.1667, 0.2152], ["N", 0.8333, 0.5, 0.2152], ["N", 0.0, 0.8333, 0.2152], ["N", 1.0, 0.3333, 0.2152], ["H", 0.3333, 1.0, 0.2351], ["H", 0.1667, 0.1667, 0.2351], ["H", 0.3333, 0.5, 0.2351], ["H", 0.5, 0.8333, 0.2351], ["H", 0.6667, 0.6667, 0.2351], ["H", 0.6667, 0.1667, 0.2351], ["H", 0.8333, 0.5, 0.2351], ["H", 0.0, 0.8333, 0.2351], ["H", 1.0, 0.3333, 0.2351], ["O", 0.1928, 0.9644, 0.6877], ["Ca", 0.6514, 0.4767, 0.6072], ["O", 0.3693, 0.2058, 0.7077], ["O", 0.0912, 0.4501, 0.8652], ["Ca", 0.3585, 0.8394, 0.6045], ["O", 0.0135, 0.013, 0.732], ["O", 0.3021, 0.8419, 0.914], ["Be", 0.0873, 0.6602, 0.5952], ["O", 0.5486, 0.9261, 0.8023], ["O", 0.831, 0.5055, 0.6371], ["Ca", 0.9909, 0.8781, 0.9423], ["Ca", 0.8782, 0.2773, 0.9243], ["Be", 0.1108, 0.1583, 0.9536], ["Ca", 0.4773, 0.7474, 0.7708], ["O", 0.5725, 0.6061, 0.7571], ["O", 0.853, 0.1773, 0.583], ["Be", 0.4992, 0.3631, 0.7022], ["Ca", 0.0282, 0.1698, 0.6036], ["O", 0.9571, 0.7218, 0.7368], ["O", 0.4763, 0.7943, 0.7289], ["Ca", 0.3651, 0.1519, 0.6634], ["Be", 0.968, 0.6452, 0.6342], ["Be", 0.4812, 0.4721, 0.737], ["Ca", 0.8597, 0.356, 0.6079], ["Ca", 0.6905, 1.0, 0.6053], ["Ca", 0.5385, 0.0103, 0.7207], ["O", 0.4989, 0.0344, 0.9658], ["Ca", 0.7466, 0.5535, 0.7577], ["O", 0.5997, 0.426, 0.7268], ["Be", 0.9661, 0.3091, 0.8046], ["O", 0.6588, 0.3128, 0.5833], ["O", 0.8506, 0.3786, 0.6971], ["O", 0.1839, 0.1572, 0.6389], ["O", 0.8206, 0.6413, 0.5849], ["O", 0.9755, 0.2921, 0.6358], ["O", 0.3605, 0.3649, 0.7576], ["Ca", 0.9088, 0.6004, 0.6978], ["Be", 0.6217, 0.2243, 0.9078], ["Ca", 0.6922, 0.1586, 0.7924], ["O", 0.8295, 0.6691, 0.96], ["Be", 0.9617, 0.855, 0.726], ["Ca", 0.3369, 0.0449, 0.9311], ["Be", 0.3435, 0.3449, 0.5855], ["O", 0.1326, 0.4969, 0.9156], ["O", 0.8629, 0.983, 0.9252], ["Ca", 0.1834, 0.7624, 0.7401], ["Ca", 0.1846, 0.2315, 0.7194], ["Be", 0.0952, 0.3907, 0.8924], ["O", 0.64, 0.118, 0.9242], ["Be", 0.5277, 0.7564, 0.6436], ["Be", 0.0337, 0.3685, 0.8404], ["O", 0.3505, 0.9873, 0.6349], ["Be", 0.5072, 0.5999, 0.8948], ["O", 0.7709, 0.023, 0.7139], ["O", 0.0229, 0.2352, 0.9005], ["O", 0.4824, 0.4928, 0.5828], ["O", 0.1167, 0.6535, 0.6255], ["Ca", 0.4629, 0.517, 0.6644], ["Be", 0.4727, 0.8471, 0.825], ["Ca", 0.7015, 0.309, 0.6647], ["Be", 0.6484, 0.1522, 0.9547], ["O", 0.6282, 0.4039, 0.8398], ["O", 0.5119, 0.5084, 0.9608], ["O", 0.5169, 0.0247, 0.5824], ["O", 0.8511, 0.0113, 0.6388], ["O", 0.138, 0.1022, 0.9278], ["Ca", 0.6508, 0.4404, 0.9348], ["O", 0.3888, 0.7433, 0.8439], ["Be", 0.4838, 0.4601, 0.7791], ["O", 0.1634, 0.8647, 0.9629], ["O", 0.2407, 0.4206, 0.6564], ["Ca", 0.3007, 0.6765, 0.8846], ["Ca", 0.1659, 0.4005, 0.7698], ["O", 0.1774, 0.3054, 0.9645], ["Be", 0.4992, 0.6526, 0.5938], ["O", 0.5429, 0.3739, 0.672], ["O", 0.0315, 0.5171, 0.5826], ["Ca", 0.6205, 0.7285, 0.714], ["Ca", 0.6884, 0.9762, 0.6725], ["Be", 0.1647, 0.2621, 0.6558], ["O", 0.1186, 0.3773, 0.8155], ["O", 0.9827, 0.0363, 0.9689], ["O", 0.7591, 0.3578, 0.8994], ["O", 0.1001, 0.3682, 0.725], ["O", 0.8076, 0.146, 0.9635], ["O", 0.3228, 0.6676, 0.9629], ["Ca", 0.8439, 0.8146, 0.609], ["Ca", 0.2104, 0.4995, 0.6159], ["O", 0.0338, 0.1812, 0.6755], ["Ca", 0.0071, 0.9578, 0.6677], ["O", 0.3611, 0.6605, 0.584], ["O", 0.92, 0.2707, 0.7773], ["Ca", 0.8159, 0.4118, 0.8576], ["O", 0.9929, 0.7925, 0.6406], ["Be", 0.5712, 0.4287, 0.8142], ["O", 0.6238, 0.568, 0.9029], ["O", 0.0042, 0.9821, 0.5845], ["Ca", 0.0518, 0.4079, 0.6817], ["O", 0.4793, 0.694, 0.9131], ["O", 0.6841, 0.8741, 0.965], ["O", 0.8781, 0.2981, 0.8294], ["O", 0.6411, 0.1681, 0.7518], ["O", 0.4286, 0.4874, 0.7088], ["Ca", 0.2897, 0.5865, 0.7183], ["O", 0.5925, 0.3926, 0.7853], ["Be", 0.8801, 0.9805, 0.7163], ["O", 0.5237, 0.8893, 0.6362], ["O", 0.2504, 0.6234, 0.7616], ["O", 0.1387, 0.6482, 0.6967], ["Ca", 0.1591, 0.6807, 0.9402], ["O", 0.6278, 0.1669, 0.6252], ["O", 0.1644, 0.8093, 0.5832], ["O", 0.491, 0.2395, 0.9102], ["Ca", 0.5028, 0.8792, 0.9355], ["Be", 0.5095, 0.0309, 0.6435], ["Ca", 0.4712, 0.2226, 0.7517], ["Ca", 0.5068, 0.3803, 0.8763], ["O", 0.3284, 0.9887, 0.7347], ["Be", 0.8254, 0.0102, 0.9542], ["Be", 0.942, 0.16, 0.6506], ["Ca", 0.8589, 0.2491, 0.7335], ["O", 0.545, 0.0721, 0.674], ["O", 0.4949, 0.635, 0.6248], ["Be", 0.0058, 0.1042, 0.9133], ["Ca", 0.3158, 0.489, 0.9379], ["Ca", 0.2172, 0.8089, 0.6639], ["O", 0.6922, 0.3104, 0.9637], ["Ca", 0.6654, 0.7142, 0.9368], ["Ca", 0.1979, 0.0078, 0.6077], ["O", 0.3882, 0.5002, 0.8767], ["O", 0.5695, 0.747, 0.6716], ["O", 0.6474, 0.7968, 0.5848], ["O", 0.2042, 0.347, 0.5836], ["Be", 0.2875, 0.0417, 0.7111], ["O", 0.4708, 0.4928, 0.8086], ["Be", 0.5803, 0.1678, 0.5965], ["O", 0.3426, 0.2049, 0.5837], ["O", 0.8551, 0.8324, 0.7028], ["Ca", 0.3292, 0.518, 0.8357]]}, "structure_after_r2scan": {"lattice_angstrom": [[9.567, 5.524, 0.0], [-9.567, 5.524, 0.0], [0.0, 0.0, 51.257]], "sites_fractional": [["Ga", 0.0043, 0.501, 0.5469], ["Ga", 0.1656, 0.8298, 0.547], ["Ga", 0.9988, 0.9938, 0.5487], ["Ga", 0.1682, 0.3348, 0.5466], ["Ga", 0.3374, 0.6642, 0.5489], ["Ga", 0.3348, 0.1699, 0.5474], ["Ga", 0.5025, 0.5008, 0.5457], ["Ga", 0.6666, 0.83, 0.5479], ["Ga", 0.5022, 0.0029, 0.5465], ["Ga", 0.6665, 0.3307, 0.5472], ["Ga", 0.8333, 0.6624, 0.5497], ["Ga", 0.8353, 0.1668, 0.5472], ["N", 0.1729, 0.6669, 0.5348], ["N", 0.3322, 0.0011, 0.5355], ["N", 0.1642, 0.1641, 0.5352], ["N", 0.3348, 0.5001, 0.5342], ["N", 0.5006, 0.8336, 0.5354], ["N", 0.5019, 0.3335, 0.5343], ["N", 0.6697, 0.6658, 0.5349], ["N", 0.8337, 0.9973, 0.5356], ["N", 0.6692, 0.1669, 0.5342], ["N", 0.8346, 0.4978, 0.5354], ["N", 0.9984, 0.8286, 0.5353], ["N", 0.0025, 0.3338, 0.5347], ["Ga", 0.1681, 0.6668, 0.4969], ["Ga", 0.3329, 0.0003, 0.497], ["Ga", 0.1658, 0.1659, 0.4971], ["Ga", 0.3333, 0.5005, 0.4965], ["Ga", 0.4999, 0.833, 0.4972], ["Ga", 0.5004, 0.3333, 0.4965], ["Ga", 0.6679, 0.667, 0.4969], ["Ga", 0.8335, 0.9994, 0.4973], ["Ga", 0.6673, 0.167, 0.4966], ["Ga", 0.8334, 0.5002, 0.4973], ["Ga", 0.9991, 0.8325, 0.4973], ["Ga", 0.0004, 0.3335, 0.4968], ["N", 0.0, 0.5, 0.4842], ["N", 0.1667, 0.8333, 0.4842], ["N", 0.0, 0.0, 0.4842], ["N", 0.1667, 0.3333, 0.4842], ["N", 0.3333, 0.6667, 0.4842], ["N", 0.3333, 0.1667, 0.4842], ["N", 0.5, 0.5, 0.4842], ["N", 0.6667, 0.8333, 0.4842], ["N", 0.5, 0.0, 0.4842], ["N", 0.6667, 0.3333, 0.4842], ["N", 0.8333, 0.6667, 0.4842], ["N", 0.8333, 0.1667, 0.4842], ["Ga", 0.0, 0.5, 0.4461], ["Ga", 0.1667, 0.8333, 0.4461], ["Ga", 0.0, 0.0, 0.4461], ["Ga", 0.1667, 0.3333, 0.4461], ["Ga", 0.3333, 0.6667, 0.4461], ["Ga", 0.3333, 0.1667, 0.4461], ["Ga", 0.5, 0.5, 0.4461], ["Ga", 0.6667, 0.8333, 0.4461], ["Ga", 0.5, 0.0, 0.4461], ["Ga", 0.6667, 0.3333, 0.4461], ["Ga", 0.8333, 0.6667, 0.4461], ["Ga", 0.8333, 0.1667, 0.4461], ["N", 0.1667, 0.6667, 0.4336], ["N", 0.3333, 1.0, 0.4336], ["N", 0.1667, 0.1667, 0.4336], ["N", 0.3333, 0.5, 0.4336], ["N", 0.5, 0.8333, 0.4336], ["N", 0.5, 0.3333, 0.4336], ["N", 0.6667, 0.6667, 0.4336], ["N", 0.8333, 1.0, 0.4336], ["N", 0.6667, 0.1667, 0.4336], ["N", 0.8333, 0.5, 0.4336], ["N", 0.0, 0.8333, 0.4336], ["N", 1.0, 0.3333, 0.4336], ["Ga", 0.1667, 0.6667, 0.3954], ["Ga", 0.3333, 1.0, 0.3954], ["Ga", 0.1667, 0.1667, 0.3954], ["Ga", 0.3333, 0.5, 0.3954], ["Ga", 0.5, 0.8333, 0.3954], ["Ga", 0.5, 0.3333, 0.3954], ["Ga", 0.6667, 0.6667, 0.3954], ["Ga", 0.8333, 1.0, 0.3954], ["Ga", 0.6667, 0.1667, 0.3954], ["Ga", 0.8333, 0.5, 0.3954], ["Ga", 0.0, 0.8333, 0.3954], ["Ga", 1.0, 0.3333, 0.3954], ["N", 0.0, 0.5, 0.3829], ["N", 0.1667, 0.8333, 0.3829], ["N", 0.0, 0.0, 0.3829], ["N", 0.1667, 0.3333, 0.3829], ["N", 0.3333, 0.6667, 0.3829], ["N", 0.3333, 0.1667, 0.3829], ["N", 0.5, 0.5, 0.3829], ["N", 0.6667, 0.8333, 0.3829], ["N", 0.5, 0.0, 0.3829], ["N", 0.6667, 0.3333, 0.3829], ["N", 0.8333, 0.6667, 0.3829], ["N", 0.8333, 0.1667, 0.3829], ["Ga", 0.0, 0.5, 0.3447], ["Ga", 0.1667, 0.8333, 0.3447], ["Ga", 0.0, 0.0, 0.3447], ["Ga", 0.1667, 0.3333, 0.3447], ["Ga", 0.3333, 0.6667, 0.3447], ["Ga", 0.3333, 0.1667, 0.3447], ["Ga", 0.5, 0.5, 0.3447], ["Ga", 0.6667, 0.8333, 0.3447], ["Ga", 0.5, 0.0, 0.3447], ["Ga", 0.6667, 0.3333, 0.3447], ["Ga", 0.8333, 0.6667, 0.3447], ["Ga", 0.8333, 0.1667, 0.3447], ["N", 0.1667, 0.6667, 0.3322], ["N", 0.3333, 1.0, 0.3322], ["N", 0.1667, 0.1667, 0.3322], ["N", 0.3333, 0.5, 0.3322], ["N", 0.5, 0.8333, 0.3322], ["N", 0.5, 0.3333, 0.3322], ["N", 0.6667, 0.6667, 0.3322], ["N", 0.8333, 1.0, 0.3322], ["N", 0.6667, 0.1667, 0.3322], ["N", 0.8333, 0.5, 0.3322], ["N", 0.0, 0.8333, 0.3322], ["N", 1.0, 0.3333, 0.3322], ["H", 0.3333, 1.0, 0.3123], ["H", 0.1667, 0.1667, 0.3123], ["H", 0.3333, 0.5, 0.3123], ["H", 0.5, 0.8333, 0.3123], ["H", 0.6667, 0.6667, 0.3123], ["H", 0.6667, 0.1667, 0.3123], ["H", 0.8333, 0.5, 0.3123], ["H", 0.0, 0.8333, 0.3123], ["H", 1.0, 0.3333, 0.3123], ["Ga", 0.9986, 0.5011, 0.0065], ["Ga", 0.1634, 0.8406, 0.998], ["Ga", 0.9949, 0.0019, 0.0034], ["Ga", 0.17, 0.3336, 0.9992], ["Ga", 0.335, 0.6681, 0.998], ["Ga", 0.3348, 0.1683, 0.0072], ["Ga", 0.5007, 0.5023, 0.9961], ["Ga", 0.6684, 0.8396, 0.9991], ["Ga", 0.4992, 0.0023, 0.0005], ["Ga", 0.6684, 0.3281, 0.9981], ["Ga", 0.8307, 0.6687, 0.9957], ["Ga", 0.8289, 0.1648, 0.9992], ["N", 0.1663, 0.6716, 0.0114], ["N", 0.3302, 0.9988, 0.0134], ["N", 0.1676, 0.1681, 0.014], ["N", 0.3345, 0.5008, 0.0116], ["N", 0.4985, 0.834, 0.0121], ["N", 0.504, 0.3366, 0.0114], ["N", 0.6663, 0.6686, 0.0108], ["N", 0.8298, 0.0032, 0.0143], ["N", 0.6671, 0.1672, 0.0137], ["N", 0.8305, 0.502, 0.0114], ["N", 0.995, 0.8321, 0.0121], ["N", 0.0006, 0.333, 0.0116], ["Ga", 0.1692, 0.6695, 0.0505], ["Ga", 0.3331, 0.998, 0.0514], ["Ga", 0.1656, 0.167, 0.0519], ["Ga", 0.3346, 0.5007, 0.0496], ["Ga", 0.5006, 0.8333, 0.05], ["Ga", 0.5031, 0.3368, 0.0505], ["Ga", 0.6669, 0.6674, 0.0491], ["Ga", 0.8312, 0.9998, 0.0513], ["Ga", 0.667, 0.1667, 0.0507], ["Ga", 0.8307, 0.5009, 0.0504], ["Ga", 0.9986, 0.8317, 0.05], ["Ga", 0.9997, 0.3309, 0.0508], ["N", 0.0, 0.5, 0.0632], ["N", 0.1667, 0.8333, 0.0632], ["N", 0.0, 0.0, 0.0632], ["N", 0.1667, 0.3333, 0.0632], ["N", 0.3333, 0.6667, 0.0632], ["N", 0.3333, 0.1667, 0.0632], ["N", 0.5, 0.5, 0.0632], ["N", 0.6667, 0.8333, 0.0632], ["N", 0.5, 0.0, 0.0632], ["N", 0.6667, 0.3333, 0.0632], ["N", 0.8333, 0.6667, 0.0632], ["N", 0.8333, 0.1667, 0.0632], ["Ga", 0.0, 0.5, 0.1013], ["Ga", 0.1667, 0.8333, 0.1013], ["Ga", 0.0, 0.0, 0.1013], ["Ga", 0.1667, 0.3333, 0.1013], ["Ga", 0.3333, 0.6667, 0.1013], ["Ga", 0.3333, 0.1667, 0.1013], ["Ga", 0.5, 0.5, 0.1013], ["Ga", 0.6667, 0.8333, 0.1013], ["Ga", 0.5, 0.0, 0.1013], ["Ga", 0.6667, 0.3333, 0.1013], ["Ga", 0.8333, 0.6667, 0.1013], ["Ga", 0.8333, 0.1667, 0.1013], ["N", 0.1667, 0.6667, 0.1138], ["N", 0.3333, 1.0, 0.1138], ["N", 0.1667, 0.1667, 0.1138], ["N", 0.3333, 0.5, 0.1138], ["N", 0.5, 0.8333, 0.1138], ["N", 0.5, 0.3333, 0.1138], ["N", 0.6667, 0.6667, 0.1138], ["N", 0.8333, 1.0, 0.1138], ["N", 0.6667, 0.1667, 0.1138], ["N", 0.8333, 0.5, 0.1138], ["N", 0.0, 0.8333, 0.1138], ["N", 1.0, 0.3333, 0.1138], ["Ga", 0.1667, 0.6667, 0.152], ["Ga", 0.3333, 1.0, 0.152], ["Ga", 0.1667, 0.1667, 0.152], ["Ga", 0.3333, 0.5, 0.152], ["Ga", 0.5, 0.8333, 0.152], ["Ga", 0.5, 0.3333, 0.152], ["Ga", 0.6667, 0.6667, 0.152], ["Ga", 0.8333, 1.0, 0.152], ["Ga", 0.6667, 0.1667, 0.152], ["Ga", 0.8333, 0.5, 0.152], ["Ga", 0.0, 0.8333, 0.152], ["Ga", 1.0, 0.3333, 0.152], ["N", 0.0, 0.5, 0.1645], ["N", 0.1667, 0.8333, 0.1645], ["N", 0.0, 0.0, 0.1645], ["N", 0.1667, 0.3333, 0.1645], ["N", 0.3333, 0.6667, 0.1645], ["N", 0.3333, 0.1667, 0.1645], ["N", 0.5, 0.5, 0.1645], ["N", 0.6667, 0.8333, 0.1645], ["N", 0.5, 0.0, 0.1645], ["N", 0.6667, 0.3333, 0.1645], ["N", 0.8333, 0.6667, 0.1645], ["N", 0.8333, 0.1667, 0.1645], ["Ga", 0.0, 0.5, 0.2027], ["Ga", 0.1667, 0.8333, 0.2027], ["Ga", 0.0, 0.0, 0.2027], ["Ga", 0.1667, 0.3333, 0.2027], ["Ga", 0.3333, 0.6667, 0.2027], ["Ga", 0.3333, 0.1667, 0.2027], ["Ga", 0.5, 0.5, 0.2027], ["Ga", 0.6667, 0.8333, 0.2027], ["Ga", 0.5, 0.0, 0.2027], ["Ga", 0.6667, 0.3333, 0.2027], ["Ga", 0.8333, 0.6667, 0.2027], ["Ga", 0.8333, 0.1667, 0.2027], ["N", 0.1667, 0.6667, 0.2152], ["N", 0.3333, 1.0, 0.2152], ["N", 0.1667, 0.1667, 0.2152], ["N", 0.3333, 0.5, 0.2152], ["N", 0.5, 0.8333, 0.2152], ["N", 0.5, 0.3333, 0.2152], ["N", 0.6667, 0.6667, 0.2152], ["N", 0.8333, 1.0, 0.2152], ["N", 0.6667, 0.1667, 0.2152], ["N", 0.8333, 0.5, 0.2152], ["N", 0.0, 0.8333, 0.2152], ["N", 1.0, 0.3333, 0.2152], ["H", 0.3333, 1.0, 0.2351], ["H", 0.1667, 0.1667, 0.2351], ["H", 0.3333, 0.5, 0.2351], ["H", 0.5, 0.8333, 0.2351], ["H", 0.6667, 0.6667, 0.2351], ["H", 0.6667, 0.1667, 0.2351], ["H", 0.8333, 0.5, 0.2351], ["H", 0.0, 0.8333, 0.2351], ["H", 1.0, 0.3333, 0.2351], ["O", 0.1778, 0.9629, 0.6883], ["Ca", 0.6435, 0.4805, 0.608], ["O", 0.3504, 0.2039, 0.7086], ["O", 0.1086, 0.4727, 0.8649], ["Ca", 0.3509, 0.837, 0.6053], ["O", 0.9977, 0.0251, 0.7336], ["O", 0.3037, 0.8418, 0.915], ["Be", 0.0724, 0.6627, 0.5951], ["O", 0.5438, 0.9499, 0.8019], ["O", 0.816, 0.4994, 0.6366], ["Ca", 0.9927, 0.8811, 0.9417], ["Ca", 0.8734, 0.2451, 0.9194], ["Be", 0.1143, 0.1576, 0.9541], ["Ca", 0.476, 0.7693, 0.7698], ["O", 0.5497, 0.599, 0.7588], ["O", 0.8463, 0.1762, 0.5827], ["Be", 0.4796, 0.3619, 0.7031], ["Ca", 0.0201, 0.1681, 0.6039], ["O", 0.9257, 0.728, 0.7353], ["O", 0.4954, 0.8064, 0.7272], ["Ca", 0.3551, 0.1478, 0.6648], ["Be", 0.9524, 0.6397, 0.6352], ["Be", 0.4588, 0.468, 0.7381], ["Ca", 0.847, 0.3539, 0.6076], ["Ca", 0.6841, 0.0013, 0.6062], ["Ca", 0.5321, 0.0187, 0.721], ["O", 0.5005, 0.0318, 0.966], ["Ca", 0.726, 0.5441, 0.7587], ["O", 0.5791, 0.4266, 0.7277], ["Be", 0.9552, 0.3672, 0.8044], ["O", 0.6498, 0.312, 0.5833], ["O", 0.8449, 0.3968, 0.6962], ["O", 0.1809, 0.1627, 0.6385], ["O", 0.8218, 0.6441, 0.5854], ["O", 0.9662, 0.2932, 0.6347], ["O", 0.3375, 0.3617, 0.7581], ["Ca", 0.902, 0.6148, 0.6955], ["Be", 0.6186, 0.2154, 0.9075], ["Ca", 0.6732, 0.1924, 0.7923], ["O", 0.8333, 0.6703, 0.9597], ["Be", 0.9374, 0.8678, 0.7262], ["Ca", 0.3417, 0.0425, 0.9326], ["Be", 0.3383, 0.3464, 0.5856], ["O", 0.1424, 0.5061, 0.9154], ["O", 0.8839, 0.0214, 0.9246], ["Ca", 0.1541, 0.7659, 0.7403], ["Ca", 0.174, 0.2442, 0.7214], ["Be", 0.1158, 0.4078, 0.8913], ["O", 0.6353, 0.1089, 0.9242], ["Be", 0.5369, 0.7566, 0.6436], ["Be", 0.0315, 0.411, 0.84], ["O", 0.3422, 0.9852, 0.6351], ["Be", 0.5045, 0.5969, 0.8948], ["O", 0.7772, 0.0683, 0.7135], ["O", 0.0588, 0.252, 0.8981], ["O", 0.4781, 0.4928, 0.5824], ["O", 0.1004, 0.6545, 0.6253], ["Ca", 0.4518, 0.5132, 0.6638], ["Be", 0.4745, 0.8659, 0.8246], ["Ca", 0.6901, 0.308, 0.6652], ["Be", 0.6518, 0.1504, 0.9547], ["O", 0.5814, 0.3792, 0.8413], ["O", 0.5091, 0.5, 0.9608], ["O", 0.5085, 0.0228, 0.5825], ["O", 0.8444, 0.0141, 0.6394], ["O", 0.1519, 0.1067, 0.9287], ["Ca", 0.6527, 0.4304, 0.933], ["O", 0.3968, 0.758, 0.8435], ["Be", 0.4593, 0.4568, 0.7798], ["O", 0.1618, 0.865, 0.963], ["O", 0.234, 0.4295, 0.6534], ["Ca", 0.309, 0.6898, 0.8847], ["Ca", 0.152, 0.4264, 0.7694], ["O", 0.1774, 0.3054, 0.9645], ["Be", 0.5059, 0.6565, 0.594], ["O", 0.5288, 0.3697, 0.6731], ["O", 0.0257, 0.5188, 0.5827], ["Ca", 0.613, 0.7091, 0.7143], ["Ca", 0.6773, 0.967, 0.6755], ["Be", 0.1598, 0.2699, 0.6548], ["O", 0.1081, 0.4207, 0.8138], ["O", 0.9856, 0.0347, 0.9689], ["O", 0.758, 0.3464, 0.8997], ["O", 0.0932, 0.3871, 0.7252], ["O", 0.8073, 0.1467, 0.9635], ["O", 0.3265, 0.6665, 0.9629], ["Ca", 0.8309, 0.8114, 0.6105], ["Ca", 0.1845, 0.495, 0.6146], ["O", 0.0321, 0.1926, 0.6748], ["Ca", 0.9976, 0.9658, 0.6684], ["O", 0.3623, 0.6606, 0.5853], ["O", 0.9038, 0.3319, 0.7772], ["Ca", 0.7783, 0.4218, 0.8592], ["O", 0.9722, 0.7809, 0.6448], ["Be", 0.5348, 0.4103, 0.8151], ["O", 0.613, 0.553, 0.9022], ["O", 0.9977, 0.9803, 0.5849], ["Ca", 0.0448, 0.4153, 0.6824], ["O", 0.4878, 0.6973, 0.9134], ["O", 0.6941, 0.8737, 0.9638], ["O", 0.8757, 0.3526, 0.8303], ["O", 0.6255, 0.1801, 0.7514], ["O", 0.4083, 0.4822, 0.7089], ["Ca", 0.29, 0.6078, 0.7176], ["O", 0.5707, 0.3809, 0.7866], ["Be", 0.8699, 0.0067, 0.7174], ["O", 0.5172, 0.8827, 0.6365], ["O", 0.2503, 0.65, 0.7595], ["O", 0.1299, 0.6559, 0.6966], ["Ca", 0.1588, 0.678, 0.9406], ["O", 0.6177, 0.1635, 0.6252], ["O", 0.1601, 0.8117, 0.5831], ["O", 0.4887, 0.2315, 0.9097], ["Ca", 0.5032, 0.8745, 0.9364], ["Be", 0.5012, 0.0267, 0.6441], ["Ca", 0.446, 0.2178, 0.7521], ["Ca", 0.4592, 0.3537, 0.8774], ["O", 0.314, 0.9856, 0.7349], ["Be", 0.8334, 0.0176, 0.954], ["Be", 0.933, 0.1647, 0.6509], ["Ca", 0.8473, 0.2784, 0.7336], ["O", 0.5348, 0.069, 0.6743], ["O", 0.5381, 0.648, 0.6244], ["Be", 0.034, 0.1239, 0.9128], ["Ca", 0.3127, 0.4855, 0.9369], ["Ca", 0.2002, 0.8092, 0.6637], ["O", 0.6871, 0.3063, 0.9636], ["Ca", 0.6563, 0.6962, 0.9382], ["Ca", 0.1975, 0.0152, 0.6075], ["O", 0.3761, 0.5019, 0.8783], ["O", 0.56, 0.7382, 0.6723], ["O", 0.6481, 0.8026, 0.5837], ["O", 0.1976, 0.3457, 0.5833], ["Be", 0.27, 0.0406, 0.7119], ["O", 0.44, 0.4768, 0.8093], ["Be", 0.5708, 0.1662, 0.5967], ["O", 0.3388, 0.2068, 0.5832], ["O", 0.8379, 0.8612, 0.7024], ["Ca", 0.3167, 0.5264, 0.8364]]}, "definitions": "The barrier for holes is the channel's valence edge less the insulator's, and that for electrons is the insulator's conduction edge less the channel's. By our own rule, the glass's valence edge passes over one filled level for every 20 anions, which in oxides usually puts it 0.2 to 0.7 eV under the highest, and with nitrogen can put it further. Its conduction edge passes over up to as many empty levels that are spread over fewer than ten atoms.", "run_times": ["r²SCAN and HSE06 on the channel's crystal (4 atoms): 11 s on 16 vCPUs (Intel Xeon).", "melt, quench and vibrations of the glass with PET-MAD, 6 runs (126 atoms): 2,873 to 4,434 s each on 4 vCPUs (AMD EPYC).", "r²SCAN relaxation of the glass in the DFT code, 6 runs (126 atoms): 297 to 685 s each on 16 vCPUs (Intel Xeon).", "levels of the glass in the DFT code, once with HSE06 and twice with dielectric-dependent PBE0, 6 runs (126 atoms): 255 to 727 s each on 16 vCPUs (Intel Xeon).", "melt and quench of the insulator on the channel with PET-MAD, 10 runs (307 atoms): 1,385 to 1,849 s each on 16 vCPUs (AMD EPYC).", "r²SCAN relaxation of the stack in the DFT code, 10 runs (397 atoms): 502 to 1,401 s each on 16 vCPUs (Intel Xeon)."]}